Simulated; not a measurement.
{"material": "Hf0.5Zr0.5O2, as a (101) film at 0% biaxial strain", "series": ["Hf0.5Zr0.5O2, in a cell of 32 formula units, as a film at 0% strain: the film's plane changes", "Fluorite oxides, in a cell of 32 formula units, as a (101) film at 0% strain: the host changes", "Hf0.5Zr0.5O2, in a cell of 32 formula units, as a (101) film: the strain changes"], "method": "Plane-wave PAW DFT in our DFT code, with static nuclei, in a neutral periodic cell of 32 formula units, Hf16Zr16O64. Structures were searched with the learned potential PET-MAD, which also proposed the steps, and relaxed on r²SCAN+rVV10's forces at the k-point (¼, ¼, ¼). Values in r²SCAN, PBEsol and LDA are each relaxed again in that functional, on its own lattice, and HSE06's are single points on the r²SCAN+rVV10 structures. Energies, gaps and charges are taken on four k-points that include Γ, after a search for lower electronic states, which also tries spin in the main method, and in the others if the gap is narrow. A gap is between the last filled and the first empty level there, a defect's included. The smooth cutoff is centred at 570 eV, or 510 eV in HSE06. The film is a bulk cell with no surfaces, whose plane is held at this strain from the same composition's stress-free polar phase (positive is tensile). It can stretch and shear out of that plane. The polar phase's long axis is a, its polar and spacer layers alternate along b, and its polar axis is c. Space groups are those of the pure oxides. The starting state was tested for a plateau by relaxing its atoms further, towards 0.001 eV/Å, and then its cell if they moved, and any fall of over 0.5 meV per formula unit was kept. The reversed states and any minimum on a route weren't tested so. The cations are in one fixed quasi-random arrangement. Coordinations are Hoppe's effective ones, with their weighted bond lengths. Uniform reversal is a climbing elastic band on which the rows of anions along c are held in step, as is the ions' net shift along a and b. The atoms are otherwise free. A barrier is its top over the starting state. That top wasn't tested for a second unstable direction, so a lower way may lie beside it. The polarisation is half the charge that a reversal moves along c, by Berry phases. Those phases, and the images' and the reversed state's energies, are at (¼, ¼, ¼). The steepest slope is the field along c at which the band's own path would run downhill throughout. Nothing is relaxed in a field, so it only estimates the intrinsic coercive field. Real films switch by nuclei and moving walls, at lower fields. The free path holds no atoms, and its barrier depends on the cell's size. It was searched with PET-MAD, on which its way between the saddles rests. The other methods have only the saddle that is highest in the main one.", "known_errors": ["The checks against measurements give mean differences, for r²SCAN+rVV10 unless another method is named. Our marks were set beforehand. A value's is in brackets, and changes between compositions or stresses have to be within 50% of their size, with 80% going the right way.", "The polarisation by the tetragonal route, against spontaneous ones inferred from Y-doped HfO2 films: 12% off on 3 values (mark 20%). This met our marks.", "That polarisation, against √3 times the remanent one of (111) HfO2 films with Ce, Y or Zr: 2.1 times as large on 5 values (mark 20%); the changes are 46% off; 2 of 2 go the right way. This missed our marks. A remanent value counts only the part of a film that is polar and switches.", "The steepest slope of a uniform reversal's energy against its polarisation, on the route where it's least, against the coercive fields along c of (111) HfO2 films with Ce, Y or Zr: 7.7 times as large on 5 values (mark 50%). This missed our marks. Films switch by nuclei and moving walls.", "Barriers have no measured values. Other dopants weren't checked, nor the effects of vacancies or strain.", "VASP's r²SCAN+rVV10 differs by 4% on 22 barriers (of 74 meV per formula unit on average).", "In undoped crystals, on 24 barriers (of 106 meV per formula unit on average), the differences from the RPA are 5% for r²SCAN+rVV10, 7% for r²SCAN, 5% for PBEsol, 9% for LDA and 12% for HSE06.", "The free path is searched twice, the second time harder, and the lower sound one is kept. ", "Our DFT code warns that the Berry phases' mesh is coarse, but 2×2×4 k-points changed 15 polarisations by 0.3% at most.", "Another quasi-random arrangement of the dopants changed 48 uniform barriers by 11% on average, and 37 meV per formula unit at most."], "starting_state": {"r²SCAN+rVV10": {"a_b_c_A": [5.25, 5.04, 5.063], "volume_per_cation_site_A3": 33.49, "by_element": {"Hf": {"coordination": 6.8, "bond_A": 2.133, "bader_charge_e": 2.73}, "Zr": {"coordination": 6.8, "bond_A": 2.145, "bader_charge_e": 2.69}, "O": {"coordination": 3.4, "bond_A": 2.138, "bader_charge_e": -1.36}}, "mean_anion_shifts_from_fluorite_A": {"tetragonal_along_a": 0.354, "polar_along_c": 0.288, "antipolar_along_c": 0.284}, "mean_stress_in_the_plane_GPa": -0.1}, "gap_eV": {"r²SCAN+rVV10": 4.58, "HSE06": 5.72}}, "uniform_reversal": {"by the tetragonal structure": {"motion": "The threefold oxygens go back through their fluorite sites, and the same layers end polar.", "barrier_meV_per_formula_unit": {"r²SCAN+rVV10": 63.6, "r²SCAN": 62.5, "PBEsol": 60.4, "LDA": 58.2, "HSE06": 61.1}, "polarisation_uC_per_cm2": {"r²SCAN+rVV10": 53.9, "r²SCAN": 52.0, "PBEsol": 54.5, "LDA": 56.7}, "steepest_slope_as_a_field_there_and_back_MV_per_cm": {"r²SCAN+rVV10": [15.3, 15.3], "r²SCAN": [14.4, 15.0], "PBEsol": [14.6, 14.6], "LDA": [15.2, 15.1]}, "reversed_state's_energy_meV_per_formula_unit": {"r²SCAN+rVV10": -0.1, "r²SCAN": 0.0, "PBEsol": -0.1, "LDA": -0.1}, "r²SCAN+rVV10": {"tetragonal_minimum": "yes", "polarisation_normal_to_the_film_uC_per_cm2": 38.8, "anions'_mean_travel_against_the_cations_A": 0.575, "effective_charge_of_an_anion_over_that_travel_e": -1.96, "images": {"charge_switched_uC_per_cm2": [0.0, 7.2, 14.2, 22.0, 32.7, 40.6, 54.1, 67.4, 75.1, 85.7, 93.6, 100.6, 107.8], "energy_meV_per_formula_unit": [0.0, 8.9, 29.5, 52.2, 63.6, 60.3, 55.2, 60.3, 63.5, 52.3, 29.3, 8.8, -0.1], "largest_force_left_eV_per_A": 0.02}}, "top": {"r²SCAN+rVV10": {"a_b_c_A": [5.222, 5.04, 5.082], "angles_deg": [89.9, 90.1, 89.9], "volume_per_cation_site_A3": 33.43, "by_element": {"Hf": {"coordination": 6.3, "bond_A": 2.122, "bader_charge_e": 2.73}, "Zr": {"coordination": 6.4, "bond_A": 2.137, "bader_charge_e": 2.7}, "O": {"coordination": 3.2, "bond_A": 2.129, "bader_charge_e": -1.36}}, "mean_anion_shifts_from_fluorite_A": {"tetragonal_along_a": 0.294, "polar_along_c": 0.104, "antipolar_along_c": 0.071}, "mean_stress_in_the_plane_GPa": -1.4}, "gap_eV": {"r²SCAN+rVV10": 4.89, "HSE06": 6.05}}}, "with the layers changing roles": {"motion": "The spacer layers turn polar as the polar ones turn into spacers. Halfway is the Pbcn structure, or the tetragonal one where the antipolar shift vanishes.", "barrier_meV_per_formula_unit": {"r²SCAN+rVV10": 76.2, "r²SCAN": 55.8, "PBEsol": 71.7, "LDA": 98.8, "HSE06": 43.6}, "HSE06_along_the_band": {"about": "The r²SCAN+rVV10 top is image 8, where the start is 0. HSE06 was run on each inner image whose r²SCAN+rVV10 energy over the start is positive and exceeds 80% of HSE06's at that top, and its highest counts as its top. Its own path wasn't relaxed.", "energy_by_image_meV_per_formula_unit": {"2": 30.9, "3": 43.2, "4": 40.6, "5": 35.9, "6": 34.3, "7": 36.2, "8": 41.5, "9": 43.6, "10": 30.5}}, "another_way": "In r²SCAN+rVV10 this band keeps an antipolar shift halfway, as the Pbcn structure does. A second band to the same state, begun by the tetragonal structure, has a barrier of 63.7 meV per formula unit. So this route's other values aren't for the lowest way to that state.", "polarisation_uC_per_cm2": {"r²SCAN+rVV10": 53.8, "r²SCAN": 52.0, "PBEsol": 54.5, "LDA": 56.6}, "steepest_slope_as_a_field_there_and_back_MV_per_cm": {"r²SCAN+rVV10": [15.2, 14.8], "r²SCAN": [12.6, 12.4], "PBEsol": [14.8, 14.3], "LDA": [17.9, 17.3]}, "reversed_state's_energy_meV_per_formula_unit": {"r²SCAN+rVV10": -0.1, "r²SCAN": 0.0, "PBEsol": 0.0, "LDA": -0.1}, "antipolar_shift_near_halfway_A": {"r²SCAN+rVV10": 0.28, "r²SCAN": 0.31, "PBEsol": 0.28, "LDA": 0.26}, "r²SCAN+rVV10": {"polarisation_normal_to_the_film_uC_per_cm2": 38.8, "anions'_mean_travel_against_the_cations_A": 0.575, "effective_charge_of_an_anion_over_that_travel_e": -1.96, "images": {"charge_switched_uC_per_cm2": [0.0, 9.9, 20.3, 30.2, 39.4, 46.1, 51.9, 59.9, 66.7, 77.0, 87.2, 97.8, 107.7], "energy_meV_per_formula_unit": [0.0, 15.2, 47.6, 70.0, 75.8, 75.3, 74.9, 75.7, 76.4, 69.9, 46.9, 14.8, -0.1], "largest_force_left_eV_per_A": 0.03}}, "top": {"r²SCAN+rVV10": {"a_b_c_A": [5.465, 5.04, 5.144], "angles_deg": [89.9, 86.8, 89.9], "volume_per_cation_site_A3": 35.36, "by_element": {"Hf": {"coordination": 6.0, "bond_A": 2.104, "bader_charge_e": 2.74}, "Zr": {"coordination": 5.8, "bond_A": 2.111, "bader_charge_e": 2.69}, "O": {"coordination": 3.0, "bond_A": 2.109, "bader_charge_e": -1.36}}, "mean_anion_shifts_from_fluorite_A": {"tetragonal_along_a": 0.44, "polar_along_c": -0.074, "antipolar_along_c": 0.264}, "mean_stress_in_the_plane_GPa": 2.6}, "gap_eV": {"r²SCAN+rVV10": 4.98, "HSE06": 6.13}}}, "across the cation planes": {"motion": "The threefold oxygens go on through a plane of cations, by the Pbcm structure. That moves charge the opposite way to the other two routes.", "barrier_meV_per_formula_unit": {"r²SCAN+rVV10": 153.9, "r²SCAN": 167.3, "PBEsol": 157.8, "LDA": 154.7, "HSE06": 185.2}, "polarisation_uC_per_cm2": {"r²SCAN": 68.5, "PBEsol": 66.9, "LDA": 66.8}, "steepest_slope_as_a_field_there_and_back_MV_per_cm": {"r²SCAN+rVV10": [16.0, 16.0], "r²SCAN": [16.9, 16.9], "PBEsol": [16.5, 16.5], "LDA": [16.8, 16.8]}, "reversed_state's_energy_meV_per_formula_unit": {"r²SCAN+rVV10": 0.0, "r²SCAN": 0.0, "PBEsol": 0.0, "LDA": 0.0}, "r²SCAN+rVV10": {"polarisation_normal_to_the_film_uC_per_cm2": 48.4, "anions'_mean_travel_against_the_cations_A": 0.691, "effective_charge_of_an_anion_over_that_travel_e": -2.03, "images": {"charge_switched_uC_per_cm2": [0.0, 7.9, 18.7, 33.1, 49.6, 85.0, 101.6, 115.9, 126.7, 134.5], "energy_meV_per_formula_unit": [0.0, 9.4, 39.6, 87.2, 133.9, 153.7, 133.6, 86.5, 39.0, 9.2, 0.0], "largest_force_left_eV_per_A": 0.04}}, "top": {"r²SCAN+rVV10": {"a_b_c_A": [5.278, 5.04, 4.959], "angles_deg": [90.0, 90.8, 90.0], "volume_per_cation_site_A3": 32.97, "by_element": {"Hf": {"coordination": 6.1, "bond_A": 2.117, "bader_charge_e": 2.72}, "Zr": {"coordination": 6.1, "bond_A": 2.132, "bader_charge_e": 2.68}, "O": {"coordination": 3.0, "bond_A": 2.11, "bader_charge_e": -1.35}}, "mean_anion_shifts_from_fluorite_A": {"tetragonal_along_a": 0.367, "polar_along_c": 0.62, "antipolar_along_c": 0.62}, "mean_stress_in_the_plane_GPa": 3.3}, "gap_eV": {"r²SCAN+rVV10": 4.66, "HSE06": 5.68}}}}, "easiest_uniform_route": {"r²SCAN+rVV10": "by the tetragonal structure or with the layers changing roles (within 2 meV)", "r²SCAN": "with the layers changing roles", "note": "r²SCAN+rVV10 counts the second band with the layers changing roles. The other methods have only the first bands."}, "lowest_free_path_found": {"search": "PET-MAD relaxed 14 paths, towards 3 reversed states. The one that was kept, by its r²SCAN+rVV10 top, began as the route across the cation planes, taken by single rows of oxygen. It has 5 high summits in PET-MAD, of which r²SCAN+rVV10 refined 1. No path began from the second, lower band with the layers changing roles, which might have led to a lower one.", "barrier_meV_per_formula_unit": {"r²SCAN+rVV10": 57.3, "PBEsol": 56.6, "LDA": 56.3}, "PET-MAD": {"deepest_well_on_the_way_under_both_polar_states_meV_per_formula_unit": 12}, "r²SCAN+rVV10": {"barrier_eV_per_cell": 1.83, "barrier_over_the_lowest_uniform_one": 0.9, "rows_of_oxygen_at_the_top": {"under a fifth of the way": 5, "on their way": 3, "over four fifths of the way": 0}}, "top": {"r²SCAN+rVV10": {"a_b_c_A": [5.239, 5.04, 5.05], "angles_deg": [90.3, 90.3, 90.3], "volume_per_cation_site_A3": 33.33, "by_element": {"Hf": {"coordination": 6.7, "bond_A": 2.132, "bader_charge_e": 2.73}, "Zr": {"coordination": 6.7, "bond_A": 2.147, "bader_charge_e": 2.69}, "O": {"coordination": 3.4, "bond_A": 2.135, "bader_charge_e": -1.35}}, "mean_anion_shifts_from_fluorite_A": {"tetragonal_along_a": 0.354, "polar_along_c": 0.449, "antipolar_along_c": 0.449}, "mean_stress_in_the_plane_GPa": 1.2}, "gap_eV": {"r²SCAN+rVV10": 4.62, "HSE06": 5.74}}}, "changes": {"from": "Hf0.5Zr0.5O2, stress-free", "the barrier to uniform reversal by the tetragonal structure, in meV per formula unit": {"r²SCAN+rVV10": 1.4, "r²SCAN": 1.4, "PBEsol": 1.2, "LDA": 1.3, "HSE06": 1.7, "methods_agree_on_the_sign": "too close to tell"}, "the barrier to uniform reversal with the layers changing roles, in meV per formula unit": {"r²SCAN+rVV10": -22.1, "r²SCAN": -14.3, "PBEsol": -25.6, "LDA": -45.9, "HSE06": -10.7, "methods_agree_on_the_sign": "yes"}, "the barrier to uniform reversal across the cation planes, in meV per formula unit": {"r²SCAN+rVV10": 5.7, "r²SCAN": 5.5, "PBEsol": 5.4, "LDA": 6.4, "HSE06": 3.7, "methods_agree_on_the_sign": "yes"}, "the barrier on the lowest free path found, in meV per formula unit": {"r²SCAN+rVV10": 0.5, "r²SCAN": 0.3, "PBEsol": 0.3, "LDA": 0.4, "HSE06": -0.5, "methods_agree_on_the_sign": "too close to tell"}, "the polarisation that reverses by the tetragonal structure, in μC/cm²": {"r²SCAN+rVV10": 0.1, "r²SCAN": 0.0, "PBEsol": 0.0, "LDA": 0.0, "methods_agree_on_the_sign": "too close to tell"}, "the polarisation that reverses across the cation planes, in μC/cm²": {"r²SCAN+rVV10": 0.0, "r²SCAN": 0.0, "PBEsol": -0.1, "LDA": 0.1, "methods_agree_on_the_sign": "too close to tell"}}, "r²SCAN+rVV10_structure_at_the_top_by_the_tetragonal_structure": {"cell_A": [[10.443, 0.016, 0.037], [0.0, 10.08, 0.0], [-0.057, 0.016, 10.163]], "fractional_positions": {"Hf": "0.0052 0.0023 0.0118; 0.0056 0.0032 0.5113; 0.9936 0.2472 0.7603; 0.0066 0.5045 0.5112; 0.9939 0.7480 0.2616; 0.2555 0.2478 0.5120; 0.2561 0.7478 0.5121; 0.4945 0.2490 0.2619; 0.4933 0.2493 0.7623; 0.5057 0.5030 0.0116; 0.5056 0.5038 0.5113; 0.4946 0.7477 0.2610; 0.7438 0.0029 0.7614; 0.7560 0.2467 0.0110; 0.7541 0.2476 0.5117; 0.7558 0.7477 0.0112", "Zr": "0.9940 0.2486 0.2633; 0.0036 0.5009 0.0122; 0.9947 0.7485 0.7622; 0.2457 0.0012 0.2633; 0.2444 0.0030 0.7626; 0.2535 0.2482 0.0132; 0.2462 0.5015 0.2635; 0.2449 0.5019 0.7631; 0.2532 0.7479 0.0135; 0.5056 0.0034 0.0122; 0.5047 0.0033 0.5119; 0.4945 0.7490 0.7632; 0.7457 0.0019 0.2624; 0.7447 0.5026 0.2623; 0.7446 0.5007 0.7623; 0.7551 0.7482 0.5127", "O": "0.1475 0.1284 0.1390; 0.1030 0.1323 0.3907; 0.1471 0.1339 0.6395; 0.1004 0.1311 0.8891; 0.0929 0.3832 0.1535; 0.1574 0.3865 0.4061; 0.0881 0.3874 0.6551; 0.1572 0.3850 0.9039; 0.1472 0.6301 0.1411; 0.1031 0.6337 0.3901; 0.1485 0.6324 0.6387; 0.1020 0.6306 0.8902; 0.0917 0.8833 0.1530; 0.1588 0.8868 0.4063; 0.0903 0.8873 0.6539; 0.1567 0.8857 0.9038; 0.3987 0.1177 0.1421; 0.3526 0.1198 0.3909; 0.3975 0.1196 0.6407; 0.3523 0.1209 0.8903; 0.3421 0.3627 0.1548; 0.4079 0.3656 0.4037; 0.3395 0.3632 0.6539; 0.4079 0.3673 0.9026; 0.3988 0.6166 0.1413; 0.3534 0.6191 0.3913; 0.3983 0.6184 0.6401; 0.3526 0.6196 0.8916; 0.3421 0.8621 0.1558; 0.4087 0.8640 0.4037; 0.3409 0.8648 0.6533; 0.4068 0.8667 0.9039; 0.6484 0.1339 0.1401; 0.6024 0.1340 0.3903; 0.6478 0.1328 0.6402; 0.6027 0.1325 0.8889; 0.5902 0.3874 0.1550; 0.6577 0.3869 0.4054; 0.5887 0.3861 0.6539; 0.6575 0.3852 0.9055; 0.6477 0.6335 0.1397; 0.6022 0.6324 0.3893; 0.6475 0.6309 0.6393; 0.6026 0.6317 0.8909; 0.5913 0.8866 0.1554; 0.6586 0.8871 0.4052; 0.5918 0.8870 0.6551; 0.6587 0.8854 0.9037; 0.8983 0.1181 0.1400; 0.8527 0.1199 0.3915; 0.8975 0.1157 0.6409; 0.8516 0.1161 0.8909; 0.8413 0.3650 0.1520; 0.9071 0.3665 0.4048; 0.8388 0.3598 0.6559; 0.9076 0.3620 0.9033; 0.8978 0.6190 0.1406; 0.8539 0.6200 0.3902; 0.8983 0.6161 0.6406; 0.8516 0.6174 0.8912; 0.8413 0.8635 0.1534; 0.9091 0.8670 0.4018; 0.8406 0.8637 0.6551; 0.9083 0.8630 0.9059"}}, "run_times": ["tighter r²SCAN+rVV10 relaxations of the phases in our DFT code, 6 runs (96 atoms): 56 to 124 s each on 8 vCPUs (AMD EPYC, AMD EPYC 9755, Intel Xeon).", "one route's r²SCAN+rVV10 relaxations and elastic bands in our DFT code, with starts and steps from PET-MAD, 4 runs (96 atoms): 514 to 697 s each on 8 vCPUs (AMD EPYC 9755).", "a search for paths with PET-MAD, and its r²SCAN+rVV10 saddles in our DFT code, 2 runs (96 atoms): 1,112 to 1,906 s each on 16 vCPUs (AMD EPYC 9755, Intel Xeon 6975P-C).", "r²SCAN+rVV10 single points in our DFT code, with a search for lower electronic states and Bader charges (96 atoms): 1,498 s on 8 vCPUs (AMD EPYC).", "the phases, bands and saddle relaxed again in r²SCAN, in our DFT code, with steps from PET-MAD, 2 runs (96 atoms): 73 to 1,696 s each on 8 vCPUs (AMD EPYC, AMD EPYC 9755).", "tighter r²SCAN relaxations of the phases in our DFT code, 2 runs (96 atoms): 52 to 180 s each on 8 vCPUs (AMD EPYC, AMD EPYC 9755).", "r²SCAN single points in our DFT code, with a search for lower electronic states (96 atoms): 583 s on 8 vCPUs (AMD EPYC).", "the phases, bands and saddle relaxed again in PBEsol, in our DFT code, with steps from PET-MAD, 2 runs (96 atoms): 66 to 1,082 s each on 8 vCPUs (AMD EPYC, AMD EPYC 9755).", "tighter PBEsol relaxations of the phases in our DFT code, 2 runs (96 atoms): 61 to 143 s each on 8 vCPUs (AMD EPYC 9755, Intel Xeon).", "PBEsol single points in our DFT code, with a search for lower electronic states (96 atoms): 136 s on 8 vCPUs (AMD EPYC).", "the phases, bands and saddle relaxed again in LDA, in our DFT code, with steps from PET-MAD, 2 runs (96 atoms): 71 to 1,716 s each on 8 vCPUs (AMD EPYC, AMD EPYC 9755).", "tighter LDA relaxations of the phases in our DFT code, 2 runs (96 atoms): 35 to 134 s each on 8 vCPUs (AMD EPYC, AMD EPYC 9755).", "LDA single points in our DFT code, with a search for lower electronic states (96 atoms): 135 s on 8 vCPUs (AMD EPYC).", "HSE06 single points in our DFT code, with a search for lower electronic states, 3 runs (96 atoms): 64 to 75 s each on one H100.", "r²SCAN+rVV10 single points in our DFT code, with a search for lower electronic states and Berry phases (96 atoms): 2,167 s on 8 vCPUs (AMD EPYC 9755).", "r²SCAN single points in our DFT code, with a search for lower electronic states and Berry phases (96 atoms): 2,283 s on 8 vCPUs (AMD EPYC 9755).", "PBEsol single points in our DFT code, with a search for lower electronic states and Berry phases (96 atoms): 641 s on 8 vCPUs (AMD EPYC 9755).", "LDA single points in our DFT code, with a search for lower electronic states and Berry phases (96 atoms): 502 s on 8 vCPUs (AMD EPYC 9755).", "r²SCAN+rVV10 single points in our DFT code, with a search for lower electronic states (96 atoms): 206 s on 8 vCPUs (AMD EPYC 9755)."]}